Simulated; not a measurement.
{"formula": "Ti6MoNi5", "space_group": "Immm", "property": "electric field gradients and quadrupole couplings", "method": {"name": "r²SCAN", "program": "our DFT code", "known_error": "In our tests on 74 crystals, none a known magnet or with a U, 83 quadrupole couplings lay typically 10% from the measured ones, but small ones can be far off, and in four salts with nearly degenerate d orbitals Fe's Mössbauer splittings were mostly 1.6 to 3 times too large."}, "notes": ["The gradients are for atoms at rest. Vzz is the tensor's principal value of largest size. A coupling is the size of eQVzz/h, for the isotope's tabulated quadrupole moment Q (Stone, IAEA, INDC(NDS)-0833, 2021). A site's number counts its element's sites in the structure's order.", "The gradients are those of the magnetic state, whose order, uneven filling of the orbitals or slight distortion can give a site a gradient or an asymmetry that the structure's symmetry forbids. Where it makes a site's atoms differ, the largest is given. An NQR line leaves out the hyperfine field of that order, which would split it."], "caution": "Some of these results are doubtful; see the notes after them.", "values": {"sites": {"Ti1": {"Vzz_1e21_V_per_m2": -1.43, "asymmetry": 0.07, "Vzz_axis": "along a", "isotope": "49Ti", "quadrupole_coupling_size_MHz": 8.52, "highest_NQR_line_MHz": 1.83}, "Ti2": {"Vzz_1e21_V_per_m2": -1.11, "asymmetry": 0.11, "Vzz_axis": "along its bonds to Mo and Ni", "isotope": "49Ti", "quadrupole_coupling_size_MHz": 6.66, "highest_NQR_line_MHz": 1.42}, "Mo": {"Vzz_1e21_V_per_m2": -0.62, "asymmetry": 0.2, "isotope": "95Mo", "quadrupole_coupling_size_MHz": 0.328, "highest_NQR_line_MHz": 0.098}, "Ni1": {"Vzz_1e21_V_per_m2": -1.14, "asymmetry": 0.09, "isotope": "61Ni", "quadrupole_coupling_size_MHz": 4.45, "highest_NQR_line_MHz": 2.23}, "Ni2": {"Vzz_1e21_V_per_m2": 1.22, "asymmetry": 0.07, "isotope": "61Ni", "quadrupole_coupling_size_MHz": 4.76, "highest_NQR_line_MHz": 2.38}, "Ni3": {"Vzz_1e21_V_per_m2": -0.49, "asymmetry": 0.49, "isotope": "61Ni", "quadrupole_coupling_size_MHz": 1.92, "highest_NQR_line_MHz": 0.999}}}, "structure": {"cell": {"a": 4.288, "b": 5.996, "c": 12.839}, "sites": [["Ti", "4g", 0, 0.2552, 0], ["Ti", "8l", 0, 0.2471, 0.3328], ["Mo", "2b", 0, 0.5, 0.5], ["Ni", "2c", 0.5, 0.5, 0], ["Ni", "4i", 0, 0, 0.1661], ["Ni", "4j", 0.5, 0, 0.3243]], "relaxed_in": "r²SCAN", "starting_structure": "a calculated one from the Alexandria database"}, "ground_state": {"method": "r²SCAN", "program": "our DFT code", "energy_above_hull_meV_per_atom": 45, "magnetic_order": "antiferromagnetic", "kind_of_order_is_decided_in_this_method": false}, "notes_on_the_results": {"notes": ["The gradient at Ni1, Ni2 and Ni3 is less sure than the known error says. In our repeats of gradients over 0.3 × 10²¹ V/m² that passed our other checks, our DFT code's and VASP's sizes differed by over a quarter at 17 of 48 sites of Ni and 12 of 44 of Ir, against 4% of all others.", "At Mo, Ni1, Ni2 and Ni3, a coarser mesh of k-points may change the gradient by up to a quarter, or by 0.04 × 10²¹ V/m² where it is small.", "The remaining notes are on the crystal's structure and ground state.", "The magnetic order is undecided, since the lowest states are too close to rank with confidence. DFT often gives a metal weak moments that the real one lacks, so this one's may not be real."]}, "run_times": {"this_property": ["Our DFT code, r²SCAN single point with electric field gradients, 2 runs (24 atoms, spin-polarised): 1.8 min (288 k-points) and 4.0 min (576 k-points) on 16 vCPUs (AMD EPYC)."]}}